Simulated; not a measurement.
{"formula": "C12H15N5O3", "space_group": "P-1", "property": "effective masses", "method": {"name": "r²SCAN+rVV10 without spin–orbit coupling or phonons, as the bare bands' conductivity masses, averaged over each edge's carriers at 300 K", "program": "The DFT code and BoltzTraP2 26.3.1"}, "notes": ["A carrier's mass is the harmonic mean over directions.", "The distance to the next band is the least at one k-point, among the states within 0.1 eV of the edge.", "A density-of-states mass gives the effective density of states at 300 K, and can lie under the conductivity mass where a band isn't parabolic.", "Values are capped at 50 mₑ. A heavier mass is only rough, and the interpolation's noise can make it far too light.", "Coordinates of k are in the reciprocal axes of the conventional cell.", "The remaining notes are on the crystal's structure and ground state.", "In a crystal of molecules, the gap in r²SCAN+rVV10 was typically 35 to 45% narrower than by G₀W₀ in our tests."], "structure": {"cell": {"a": 7.874, "b": 9.302, "c": 9.558, "alpha": 69.62, "beta": 70.52, "gamma": 81.28}, "sites": [["C", "2i", 0.0107, 0.2993, 0.4034], ["C", "2i", 0.0628, 0.6751, 0.0379], ["C", "2i", 0.1748, 0.8648, 0.1088], ["C", "2i", 0.1864, 0.9066, 0.8358], ["C", "2i", 0.2575, 0.0106, 0.0547], ["C", "2i", 0.2975, 0.0685, 0.1621], ["C", "2i", 0.3051, 0.0961, 0.8947], ["C", "2i", 0.2956, 0.5889, 0.5059], ["C", "2i", 0.3299, 0.1275, 0.6222], ["C", "2i", 0.3813, 0.2162, 0.0875], ["C", "2i", 0.4207, 0.2878, 0.9268], ["C", "2i", 0.4295, 0.2823, 0.1806], ["H", "2i", -0.0039, 0.6408, 0.1631], ["H", "2i", 0.0353, 0.3813, 0.2858], ["H", "2i", -0.0329, 0.6882, 0.974], ["H", "2i", 0.0538, 0.3436, 0.4768], ["H", "2i", 0.0821, 0.1907, 0.3978], ["H", "2i", 0.1679, 0.5893, 0.0093], ["H", "2i", 0.2055, 0.8148, 0.419], ["H", "2i", 0.2216, 0.7688, 0.598], ["H", "2i", 0.2473, 0.5435, 0.436], ["H", "2i", 0.2779, 0.0735, 0.5618], ["H", "2i", 0.2793, 0.2458, 0.6029], ["H", "2i", 0.2873, 0.5042, 0.6204], ["H", "2i", 0.4337, 0.6226, 0.4427], ["H", "2i", 0.4766, 0.124, 0.5806], ["H", "2i", 0.4855, 0.3974, 0.8725], ["O", "2i", 0.1312, 0.7778, 0.2442], ["O", "2i", 0.1497, 0.8614, 0.7437], ["O", "2i", 0.2675, 0.0016, 0.3058], ["N", "2i", 0.1428, 0.8223, 0.9927], ["N", "2i", 0.1843, 0.7269, 0.5266], ["N", "2i", 0.2704, 0.0418, 0.7898], ["N", "2i", 0.3844, 0.2313, 0.8303], ["N", "2i", 0.4699, 0.336, 0.2574]], "relaxed_in": "r²SCAN+rVV10", "starting_structure": "a measured one from the Crystallography Open Database"}, "values": {"electron_mass_mₑ": 6.1, "electron_masses_by_direction_mₑ": {"at 19° from b": 2.5, "at 27° from a": 12, "at 3° from the normal to the ab plane": "over 50"}, "electron_density_of_states_mass_mₑ": 7.4, "effective_density_of_conduction_states_at_300_K_per_cm3": 5.1e+20, "conduction_bottom_at": "zone-boundary point k = (0, 0.5, 0.5)", "distance_to_the_next_conduction_band_eV": 0.04, "hole_mass_mₑ": 40, "hole_masses_by_direction_mₑ": {"at 10° from [111]": 27, "at 17° from [1−10]": 43, "at 20° from the normal to the ab plane": "over 50"}, "hole_density_of_states_mass_mₑ": 11, "effective_density_of_valence_states_at_300_K_per_cm3": 9.2e+20, "valence_top_at": "zone-boundary point k = (0.5, 0, 0.5)", "distance_to_the_next_valence_band_eV": 0.12}, "ground_state": {"method": "r²SCAN+rVV10", "program": "dft", "energy_above_hull_meV_per_atom": 178, "magnetic_order": "none"}, "notes_on_the_results": {"notes": ["Electrons, whose edge lies at the zone-boundary point k = (0, 0.5, 0.5): 2.55 mₑ at 19° from b, 11.9 at 27° from a and 64 at 3° from the normal to the ab plane, with a harmonic mean of 6.11. Their density-of-states mass, with all bands and valleys, is 7.42 mₑ. At the edge's own wavevector, the next band lies 0.27 eV higher. Among the states within 0.1 eV of the edge, that vertical distance falls to about 0.04 eV.", "Holes, whose edge lies at the zone-boundary point k = (0.5, 0, 0.5): 27.2 mₑ at 10° from [111], 43.4 at 17° from [1−10] and 62 at 20° from the normal to the ab plane, with a harmonic mean of 39.5. Their density-of-states mass, with all bands and valleys, is 11.0 mₑ. At the edge's own wavevector, the next band lies 0.19 eV lower. Among the states within 0.1 eV of the edge, that vertical distance falls to about 0.12 eV."], "on_the_method": {"known_error": "We have no test on crystals of molecules or on bands as narrow as its electrons' and holes', whose masses depend strongly on the functional, and whose real carriers often hop as small polarons."}}, "run_times": {"this_property": ["r²SCAN+rVV10 single point with band energies, 4 runs (70 atoms, 18 k-points): from 19 s (bands at 50 k-points) to 51 s (bands at 320 k-points) on 16 vCPUs (AMD EPYC), summing to 2.7 min.", "BoltzTraP2, band interpolation and Boltzmann transport (70 atoms, 7 bands, 312 irreducible k-points): 3 s on 4 vCPUs (AMD EPYC).", "Together these used 43 vCPU-minutes."]}}